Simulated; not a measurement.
{"material": "amorphous In₇₅Si₂₅ oxide", "nominal_atomic_percent": {"In": 28.57, "O": 61.9, "Si": 9.52}, "how_its_cells_were_made": "The learned potential PET-MAD-S 1.6 cooled 6 melts of about 98 atoms (starting temperature 3500 to 4200 K) at 78 to 93 K/ps, with its pressure corrected to DFT's, to 45% of their starting temperature, and then to 300 K in a few ps. VASP, in r²SCAN+rVV10 without spin, then relaxed each glass's atoms and volume at 0 K. Springs kept the hot anions from pairing. So fast a quench leaves more disorder than a real glass has, and the composition may really crystallise or unmix.", "cells": 6, "density": {"method": "The volume that VASP's r²SCAN+rVV10 gave after the learned potential's quench.", "known_error": "It was 4% from the measured density (root mean square) in 45 oxide glasses and dense films.", "g_per_cm3": 5.8}, "thermal_conductivity": {"method": "Calculated by the harmonic theory of Allen and Feldman, in r²SCAN+rVV10 without spin, by our plane-wave PAW DFT code. That relaxed each cell's atoms again at its volume, to 0.003 eV/Å, and found its force constants by perturbation theory, at 500 eV and Γ. They were interpolated to 4×4×4 wavevectors, with the long-ranged forces of the Born charges. A mode's diffusivity sums its couplings to the others by the heat flux, and we gave that sum's delta function a Gaussian's standard deviation of 1.1 to 1.2 meV, which is four spacings of the lower half of the modes. The modes have Bose–Einstein statistics, and the structure is frozen at every temperature. Anharmonicity, the long free paths of sound waves, any electrons' heat and a film's interfaces are left out.", "known_error": "It usually reads low, and it failed its check on films. For about 55 bulk oxide glasses at room temperature, it gave a median 0.8 of the measured value, and 0.65 to 1.1 for eight in ten. About a quarter of those were measured as diffusivities, which we multiplied by our own heat capacities. For 19 oxide and nitride films the median was 0.8 too, but that range was 0.5 to 1.6, and it predicted the changes between one laboratory's films no better than assuming none. In–Zn and In–Ga–Zn oxides read 0.45 to 0.75, and no oxide of Hf or Zr could be checked. Other temperatures are nearly unchecked, and the cold values can be much lower still, as Si₃N₄'s was at 100 K.", "numerical_tests": "In tests on three to fourteen oxide cells each, other k-points, a higher cutoff or HSE06 moved the value at 300 K by under 2%. Twice the atoms moved Al₂O₃'s by 2%, and SiO₂'s by −1 ± 8%. VASP's force constants, with our own sum, agreed within 3% in two cells.", "cautions": ["Some of these results are doubtful; see the notes after them."], "at_300_k_w_per_m_k": 0.661, "its_standard_error_over_the_cells": 0.02, "by_cell_at_300_k_w_per_m_k": {"1": 0.664, "2": 0.644, "3": 0.584, "4": 0.665, "5": 0.727, "6": 0.68}, "thermal_diffusivity_at_300_k_mm2_per_s": 0.282, "by_temperature_w_per_m_k": {"100 K": 0.391, "150 K": 0.502, "200 K": 0.575, "250 K": 0.626, "300 K": 0.661, "400 K": 0.704, "500 K": 0.729, "600 K": 0.744}, "notes_on_the_results": {"cautions": ["In cells 1 and 5, some interpolated modes away from Γ are imaginary, and are left out."]}}, "minimum_thermal_conductivity": {"method": "Cahill and Pohl's formula, for comparison, with the speeds of sound from Voigt's averages of VASP's r²SCAN+rVV10 elastic constants. For those a learned potential proposed how the ions follow a strain.", "known_error": "For about 75 oxides and nitrides, the value at 300 K was a median 1.0 times the measured one, and 0.7 to 1.6 for eight in ten. Such cells' Young's moduli average about a fifth under the measured ones, so the speeds are probably a tenth low.", "longitudinal_and_transverse_speeds_km_per_s": [5.16, 2.59], "at_300_k_w_per_m_k": 0.93, "at_high_temperature_w_per_m_k": 1.0}, "thermodynamics": {"method": "Our harmonic sums over the same r²SCAN+rVV10 modes of our DFT code, at constant volume.", "known_error": "They weren't checked against measurements. They leave out anharmonicity, expansion, the glass transition and the configurational entropy.", "heat_capacity_j_per_g_k": {"100 K": 0.178, "150 K": 0.259, "200 K": 0.321, "250 K": 0.368, "300 K": 0.404, "400 K": 0.452, "500 K": 0.481, "600 K": 0.499}, "vibrational_entropy_at_300_k_j_per_k_and_mole_of_atoms": 20.2, "zero_point_energy_mev_per_atom": 72.3}, "vibrations": {"method": "Our sums over the same harmonic r²SCAN+rVV10 modes and Allen–Feldman diffusivities of our DFT code, with the cells pooled. A participation ratio is 1 where all atoms share a mode's energy equally.", "known_error": "They weren't checked against measurements. In four cells of various glasses, VASP's wavenumbers agreed within about 5 cm⁻¹ (root mean square). So small a cell describes the lowest band poorly, and overstates a localised mode's participation ratio.", "columns": ["per cent of the modes", "their mean diffusivity in mm²/s", "per cent of the conductivity at 300 K", "their mean participation ratio at Γ", "per cent of the infrared intensity at Γ, by the Born charges of every cell"], "by_wavenumber_per_cm": {"0 to 100": [10.5, 0.528, 26.5, 0.23, 1.3], "100 to 200": [19.8, 0.37, 33.9, 0.33, 6.4], "200 to 300": [15.5, 0.231, 15.4, 0.36, 11.3], "300 to 400": [11.6, 0.185, 8.3, 0.28, 11.5], "400 to 500": [11.7, 0.185, 7.1, 0.26, 15.3], "500 to 600": [11.8, 0.181, 6.0, 0.25, 13.8], "600 to 700": [6.1, 0.096, 1.4, 0.1, 5.2], "700 to 800": [1.4, 0.019, 0.0, 0.04, 2.9], "800 to 900": [4.9, 0.067, 0.4, 0.08, 12.7], "900 to 1000": [4.6, 0.123, 0.6, 0.1, 13.1], "1000 to 1100": [1.9, 0.087, 0.1, 0.05, 6.2], "1100 to 1200": [0.1, 0.051, 0.0, 0.02, 0.3]}}, "dielectric_response": {"method": "Perturbation theory in r²SCAN+rVV10 by our DFT code, on a shifted 2×2×2 mesh, with the ions' part from the harmonic modes at Γ. One soft mode can dominate that part in a cell, so these are medians over every cell.", "known_error": "These weren't themselves checked against measurements. In 356 oxide cells both constants were a median 2% above those of a method in VASP, whose static constant erred by about 25% against measured oxides. That one was 1.6 to 1.8 times too high for five of nine films with much La or Zr, and only 0.4 to 0.6 of the four highest measured constants, those of Nb₂O₅, SrTa₂O₆, LaLuO₃ and a bismuth borate.", "electronic_dielectric_constant": 3.81, "static_dielectric_constant": 13.7, "mean_born_charges_e": {"In": 3.25, "O": -2.01, "Si": 3.24}}, "run_times": ["r²SCAN+rVV10 relaxation, perturbation theory with a field and Allen–Feldman sums in our DFT code, 6 runs (97 to 100 atoms): 423 to 653 s each on 16 vCPUs (AMD EPYC)."]}